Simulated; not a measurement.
{"property": "core-level binding energies and their shifts (XPS)", "surface": "α-cristobalite SiO₂(101) with 2.4 OSiMe₃ and 2.4 OH per nm²", "species": "ZnEt2 (diethylzinc), adsorbed whole. Its Zn is near enough to the surface's O for a long or partial bond.", "structure_from": "r²SCAN+rVV10 in our DFT code relaxed it, after a search with a learned potential. It's the lowest structure found in which the adsorbate stays whole, and its reactions, which may lead lower, weren't searched for. In that functional it lies at -0.89 eV from the clean slab and the free adsorbate.", "series": ["Core levels after adsorption of ZnEt2 on the metals, nitrides and oxides that meet in selective deposition, changing the surface"], "slab": "The slab was cut from the bulk crystal, with two sheets of tetrahedra. Its lowest layers are held at the bulk's places, and their cut bonds are capped with H. Its top was annealed with the learned potential PET-MAD-S 1.6, and r²SCAN+rVV10 then chose among several forms. SiMe₃ took the place of H in half of the silanols. Here its cell has 64 O, 36 Si, 58 H, 16 C and Zn in all, on 1.63 nm², which makes 0.61 of the added species per nm². The groups are crowded, and this is one of several ways to place them.", "definition": "A binding energy is the energy that takes one electron out of that atom's core shell, with the other electrons relaxed and the nuclei held, as in the main line of an X-ray photoelectron spectrum (XPS). It counts from the clean face's vacuum level, with the substrate's own lines held where they are on the clean face, as spectra are aligned in practice. A measured spectrum counts from the sample's Fermi level, and so lies several eV lower, so it's the distances between the lines here, the substrate's included, that compare with one. A shift is this line less the other, so that a positive one is a higher binding energy. Its initial-state part is the change in the depth of the shell's Kohn–Sham level without a hole, and its final-state part is the rest, which is negative where the hole is better screened. Satellites, multiplets and vibrations are left out.", "method": "Plane-wave PAW DFT in VASP 6.6.1, in r²SCAN, HSE06 and PBEsol, all on that one structure, with a cutoff of 450 eV, real-space projectors, Gaussian smearing of 0.05 eV, the Γ point, and the Coulomb kernel cut off across the vacuum. The PAW files are O, Si_GW, H, C and Zn. Each energy is the difference of two self-consistent total energies, with and without the hole (ΔSCF). The hole is spherical and has no spin, and the rest of the core is frozen. The runs have no spin. The electron leaves the slab. Our own classical correction turns the thin slab, with a hole in every cell, into a thick solid with one hole. It treats the hole as a charge in a layered dielectric (after Komsa and Pasquarello, Phys. Rev. Lett. 110, 095505, 2013), whose permittivity is the slab's own answer to a field in r²SCAN. With a hole the bands' fillings are held, with few or no empty bands, so VASP's warnings of too few bands and of their order are expected. The energy is minimised until a step gains under 3 meV, or for at most 16 steps (twice, if those still gain over 30), in PBEsol from the ground state's orbitals, and then in each other functional from the last one's. That aims at the state which grows out of the ground state, though where the hole pulls an empty level down, electrons can drift into it. Charges are Bader's, from critic2, and count the hole's own. They're only a rough guide to a shift, since a hole makes its atom's basin swell, and the border between two atoms of one element moves easily. So a species' gain of Bader electrons overstates what the hole draws from the slab, most of all where its atom is bonded to the surface. A bond here is a distance within about 0.4 Å of the sum of two covalent radii.", "scale": "The calculation gives only differences, so each functional is made to match one measured line of each element, which no shift depends on: Zn 2p3/2 at 1021.8 eV from the Fermi level in zinc (as given by the X-Ray Data Booklet), with HSE06 made to match r²SCAN on ZnMe2 gas instead; C 1s at 290.84 eV in CH4 gas (as given by Wang and Chong, 2025); O 1s at 539.9 eV in H2O gas (as given by Ozaki et al., 2016); Si 2p3/2 at 107.1 eV in SiH4 gas (our estimate from the 107.3 eV that Ozaki et al., 2016 give for Si 2p, which we take for the doublet's centre). ", "known_errors": "Our lab check was on OH, water and small molecules on oxides, half of them on TiO₂. r²SCAN missed 14 measured shifts between two lines of one element in one sample by 0.30 eV on average, or 11% of their mean size (HSE06 by 0.31 eV and PBEsol by 0.29 eV), and by 1.1 at most, and had the right sign in 14 of the 14 of 0.2 eV or more. It missed 4 distances between lines of unlike elements by 0.34 eV on average, or 0.16% (HSE06 by 0.26 eV and PBEsol by 0.53 eV), and by 0.5 at most. That met our own marks. It had no case like this one, with such a species on this sort of substrate, so these values' errors may be larger. The scale of Zn is set in a metallic crystal, and carries over to other materials less well. On such scales r²SCAN's binding energies of gases were off from measurements by -0.1 to +0.1 eV for Sn, -1.2 to -0.3 eV for Ti, -1.1 to -0.3 eV for Cr, +0.3 to +0.4 eV for Fe and +0.2 to +0.9 eV for Co (at most 0.3%), and no other element was tested. A distance between such a line and another element's has that error too, and shifts between like compounds should be surer. On the molecules by which we chose the PAW files, r²SCAN's shifts differed on average from those of all-electron PySCF, whose whole core relaxes, by 0.14 eV for Zn (6%; 3 molecules; 0.29 eV in the final-state part alone), 0.05 eV for C (1%; 10 molecules; 0.03 eV in the final-state part alone), 0.03 eV for O (2%; 8 molecules; 0.05 eV in the final-state part alone) and 0.18 eV for Si (7%; 6 molecules; 0.11 eV in the final-state part alone). In tests on a few insulators and semiconductors, a line moved by 0.03 eV on average and 0.16 at most with the holes twice as far apart, at the same coverage (21 holes, in PBEsol); by 0.03 eV on average and 0.10 at most with a thicker slab (9 holes, in PBEsol); by 0.01 eV on average and 0.08 at most with a finer k-mesh (15 holes, in PBEsol); by 0.03 eV on average and 0.13 at most with a cutoff of 600 eV and exact projectors (9 holes, in r²SCAN). Between our thin slabs of one compound, the distance of the substrate's own lines from each other varies by up to about 0.4 eV (0.7 in SrTiO₃). No shift of a surface species from a free molecule was checked against measurements, and such a one also has the error of the face's vacuum level. The lines are for this coverage, and include the field of the species in the other cells. In three PBEsol tests outside metals, a quarter of the coverage moved a line by 0.14 to 0.37 eV, or 14 to 27% of the species' change to the vacuum level. A line also depends on its structure: bonds 0.02 Å shorter moved one molecule's Hf 4f by 0.22 eV.", "substrate": {"about": "Its own lines are of a hole on one atom near the clean slab's middle, which is only 7 Å under its outermost atoms, moved by their initial-state shifts to the mean of that element's atoms there.", "binding_energy_eV": {"Si 2p3/2": {"r²SCAN": 107.84, "HSE06": 107.87, "PBEsol": 107.58}, "O 1s": {"r²SCAN": 537.27, "HSE06": 537.23, "PBEsol": 537.22}}, "electronic_permittivity_in_the_slab's_middle_in_r²SCAN": 2.2, "change_of_the_vacuum_level_from_the_clean_face's_in_r²SCAN_eV": 0.15}, "lines": [{"line": "Zn 2p3/2", "atom": "Zn1", "which_is": "Zn in ZnEt2 (which has no bond to the surface), bonded to 2 C", "atoms_like_it_with_itself": 1, "bond_lengths_ang": {"C": [1.95, 1.95]}, "height_over_the_clean_face's_outermost_heavy_atom_ang": -1.0, "binding_energy_eV": {"r²SCAN": 1026.78, "HSE06": 1026.77, "PBEsol": 1026.68}, "shifts": [{"from": "free ZnEt2's Zn bonded to 2 C", "eV": {"r²SCAN": -1.64, "HSE06": -1.64, "PBEsol": -1.69}, "initial-state_part_in_r²SCAN_eV": -0.72, "final-state_part_in_r²SCAN_eV": -0.92}], "in_r²SCAN": {"bader_charge_without_and_with_the_hole_e": [0.81, 1.36], "species'_gain_of_bader_electrons_with_the_hole": 0.13, "correction_for_the_hole's_images_already_included_eV": 2.18}}, {"line": "C 1s", "atom": "C2", "which_is": "C in ZnEt2 (which has no bond to the surface), bonded to 2 H, C and Zn", "atoms_like_it_with_itself": 2, "bond_lengths_ang": {"H": [1.1, 1.1], "C": [1.53], "Zn": [1.95]}, "height_over_the_clean_face's_outermost_heavy_atom_ang": -0.3, "binding_energy_eV": {"r²SCAN": 288.21, "HSE06": 288.21, "PBEsol": 288.33}, "shifts": [{"from": "free ZnEt2's C bonded to 2 H, C and Zn", "eV": {"r²SCAN": -1.25, "HSE06": -1.26, "PBEsol": -1.28}, "initial-state_part_in_r²SCAN_eV": -0.38, "final-state_part_in_r²SCAN_eV": -0.87}], "in_r²SCAN": {"bader_charge_without_and_with_the_hole_e": [-0.29, -1.14], "species'_gain_of_bader_electrons_with_the_hole": 0.1, "range_of_the_like_atoms'_initial-state_shifts_from_this_one_eV": [0.0, 0.12], "correction_for_the_hole's_images_already_included_eV": 2.22}}, {"line": "C 1s", "atom": "C3", "which_is": "C in ZnEt2 (which has no bond to the surface), bonded to 3 H and C", "atoms_like_it_with_itself": 2, "bond_lengths_ang": {"H": [1.09, 1.09, 1.1], "C": [1.53]}, "height_over_the_clean_face's_outermost_heavy_atom_ang": -1.3, "binding_energy_eV": {"r²SCAN": 288.99, "HSE06": 288.99, "PBEsol": 288.99}, "shifts": [{"from": "free ZnEt2's C bonded to 3 H and C", "eV": {"r²SCAN": -1.38, "HSE06": -1.39, "PBEsol": -1.42}, "initial-state_part_in_r²SCAN_eV": -0.34, "final-state_part_in_r²SCAN_eV": -1.04}], "in_r²SCAN": {"bader_charge_without_and_with_the_hole_e": [0.05, -1.09], "species'_gain_of_bader_electrons_with_the_hole": 0.08, "correction_for_the_hole's_images_already_included_eV": 2.17}}], "agreement_of_the_functionals": {"shifts_whose_sign_they_agree_on": 3, "shifts_whose_sign_they_disagree_on": 0, "their_mean_span": "0.04 eV, or 3% of the shifts' mean size"}, "clean_face's_top_atoms'_binding_energies_in_r²SCAN_eV": ["C bonded to 3 H and Si, 0.0 Å deep: 289.00", "C bonded to 3 H and Si, 0.8 Å deep: 288.84", "C bonded to 3 H and Si, 1.9 Å deep: 288.60"], "structure": {"about": "In Å, with z along the outward normal. The atoms with lines are numbered, and the rest of the species and the slab's nearest atoms follow.", "cell_ang": [[12.857, 0.0, 0.0], [-2.052, 12.692, 0.0], [0.0, 0.0, 23.0]], "atoms": ["Zn1 0.00 0.00 0.00", "C2 -1.55 0.94 0.71", "C3 -2.57 1.40 -0.33", "C 2.32 -1.69 0.78", "C 1.56 -1.09 -0.40", "H 3.16 -2.32 0.46", "H 2.73 -0.91 1.42", "H 1.68 -2.31 1.40", "H 1.19 -1.88 -1.08", "H 2.21 -0.43 -0.99", "H -2.89 0.58 -0.99", "H -3.48 1.81 0.12", "H -2.18 2.19 -0.98", "H -1.24 1.79 1.33", "H -2.03 0.24 1.41", "H 2.91 -1.92 -1.95", "H -0.61 1.67 -2.23", "H 0.26 3.35 1.03", "H 0.37 -3.68 0.19", "H -2.56 4.20 -0.08", "H 3.57 1.17 1.40", "H -2.25 -1.66 0.02", "H 4.60 -0.67 -0.98", "O -0.12 0.84 -2.33", "H 5.31 -3.53 0.95", "H 5.09 -0.28 0.67", "H -0.69 -3.38 1.57", "H -4.40 -0.62 0.78", "H -1.44 -2.01 -1.51", "O 3.69 1.70 -1.67", "H 5.07 -3.75 -0.78", "H -3.19 -2.14 -1.39", "O -3.94 -0.47 -3.34", "O 0.73 -1.19 -3.74", "O 3.63 -2.45 -2.30", "O -3.88 4.00 -2.37", "C -0.49 -4.06 0.74", "O -3.00 1.98 -3.75", "H 2.28 -5.08 0.45"]}, "run_times": ["the ground state of a slab in VASP, in PBEsol and then r²SCAN and then HSE06, with its answer to a field (175 atoms): 1,636 s on 16 vCPUs (Intel Xeon).", "a core hole of a slab in VASP, in PBEsol and then r²SCAN and then HSE06, 3 runs (175 atoms): 808 to 1,428 s each on 16 vCPUs (AMD EPYC)."]}